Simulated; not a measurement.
{"title": "HF breaking the Si–N back bond (to *N) of (*N)₂(*NH)Si(OH), with a neighbouring group of the surface as the proton's relay, on β-Si₃N₄(0001) with 6.0 OH and 6.0 NH per nm²", "sort": "cleavage of a back bond", "process": "chemical etching, by neutral molecules or atoms in a vacuum, with no ions, light or solvent", "equation": "(*N)₂(*NH)Si(OH) + HF(g) → (*N)(*NH)SiF(OH) + *NH", "notation": "A star marks an atom that is bound to the rest of the solid, a dot a dangling bond, and (g) one molecule or atom in the gas.", "surface": "β-Si₃N₄(0001) with 6.0 OH and 6.0 NH per nm².", "molecules": ["HF, hydrogen fluoride"], "series": [{"series": "A molecule breaks one of a surface atom's bonds (the proton's relay: a group of the surface; the surface: β-Si₃N₄(0001) with 6.0 OH and 6.0 NH per nm²; the site: 1; the bond: to *N (a back bond); the atom's end groups: (OH); the atom's bonds to the solid: 3)", "what_changes": "the etchant", "here": "HF"}, {"series": "A molecule breaks one of a surface atom's bonds (the etchant: HF; the surface: β-Si₃N₄(0001) with 6.0 OH and 6.0 NH per nm²; the site: 1; the bond: to *N (a back bond); the atom's end groups: (OH); the atom's bonds to the solid: 3)", "what_changes": "the proton's relay", "here": "a group of the surface"}, {"series": "A molecule breaks one of a surface atom's bonds (the etchant: HF; the proton's relay: a group of the surface; the surface: β-Si₃N₄(0001) with 6.0 OH and 6.0 NH per nm²; the site: 1; the atom's end groups: (OH); the atom's bonds to the solid: 3; the kind of bond: one to the solid)", "what_changes": "the bond", "here": "to *N (a back bond)"}, {"series": "A molecule breaks one of a surface atom's bonds (the etchant: HF; the proton's relay: a group of the surface; the surface: β-Si₃N₄(0001) with 6.0 OH and 6.0 NH per nm²; the site: 1; the bond: to *N (a back bond); the atom's bonds to the solid: 3)", "what_changes": "the atom's end groups", "here": "(OH)"}, {"series": "A molecule breaks one of a surface atom's bonds (the etchant: HF; the proton's relay: a group of the surface; the atom's end groups: (OH); the atom's bonds to the solid: 3; the kind of bond: one to the solid)", "what_changes": "the surface and its site, and where an atom has unlike bonds the one that breaks", "here": "β-Si₃N₄(0001) with 6.0 OH and 6.0 NH per nm²; site 1; (*N)₂(*NH)Si(OH); bond to *N (a back bond)"}], "method": {"slab": "The slab was cut from the bulk crystal, with five atomic planes. Its lowest layers are held at the bulk's places, and their cut bonds are capped with H. Its top was annealed with the learned potential PET-MAD-S 1.6, and r²SCAN+rVV10 then chose among several forms. For this record DFT relaxed all but the 60 held atoms of the slab's 150 (Si₄₅N₆₀H₃₆O₉), in a periodic cell of 13.16 by 13.16 Å at 120° (1.50 nm²) that is 22.5 Å high. The cell's sides and the held atoms' places were set beforehand, with our DFT code, another plane-wave PAW code.", "dft": "Plane-wave PAW DFT in VASP 6.6.1, with a cutoff of 500 eV, the Γ point alone, Gaussian smearing of 0.01 eV and a dipole correction. Each gas is one molecule in a box, at the same cutoff. The PAW datasets are VASP's F_GW_new, H_GW, N_GW_new, O_GW_new and Si, whose projectors are applied in real space on slabs. Structures were converged on r²SCAN+rVV10's own forces, to 0.03 eV/Å unless a doubt says otherwise, by our optimiser, in which a learned potential only chooses the next point. Each energy is then a single point from a fresh start, with its total moment held at a whole number. Where a closed shell on a slab had orbitals that polarise easily, or a narrow gap, a start with opposed moments was tried too, and a triplet if that won, if the gap was narrow or, in r²SCAN+rVV10, if one atom had filled and empty levels close together. A molecule with a small gap was tried at other total moments. Other methods began from r²SCAN+rVV10's moments, and on a slab kept an open shell's total. The lowest state is given, and that search can miss a lower one. The values in HSE06-D3(BJ), rev-vdW-DF2 and RPBE are such single points on r²SCAN+rVV10's structures, and not those methods' own minima or saddles. RPBE has no dispersion term, so can put a state that dispersion binds, as it does a large adsorbed molecule, far too high. Short launches in RPBE start each run, seed its spins, and print the charges of r²SCAN+rVV10's orbitals, which they then hold still. Their energies and forces, of which VASP can warn, aren't used. HSE06's exact exchange is on VASP's coarser grid (PRECFOCK = Fast), which by an estimate puts about 1% of such cases off by 0.02 to 0.05 eV, or over 10% of a small value.", "search": "Paths were searched with the potential PET-MAD (PET-MAD-S 1.6, learned from r²SCAN without spin), with D3(BJ) added. From 6 choices of reacting atoms it relaxed 155 poses with the bonds half made, tried to climb from 8 of them to saddles, and drove the bonds from 16 other starts, and found 6 paths, repeats included. 5 of the lowest paths were then tried in DFT. The record gives one that runs downhill from the gas if there is one, and otherwise the lowest, preferring those without side reactions. Each saddle has a negative curvature in DFT, and was followed down on both sides. A lower path, or another reaction altogether, may exist. Any barrier between the gas and the path's start wasn't searched for in DFT. Beside those counts, a second search from 27 new starts, with another learned potential, offered DFT two further paths. The path that is given came from it. The lowest product was also sought by a second search, from new starts. Paths were only sought at the bonds that have a relay nearby, but products at any of the site's like bonds. Adsorbed forms were then sought again, by 116 relaxations on PET-MAD, this time also keeping those in which a proton passes to a base. DFT relaxed none of the new forms.", "clusters": "A value “on a cluster” is the slab's in HSE06-D3(BJ), plus the named method's less HSE06-D3(BJ)'s on H14FN5O2Si3, which is cut from each structure around the reacting atoms, with H on its 9 cut bonds. A gas is its own cluster. Those runs are PySCF's, all-electron and scalar-relativistic (X2C), with density fitting and no counterpoise correction. The functionals are in x2c-TZVPPall with added diffuse functions, and the VV10 and rVV10 terms are evaluated on densities that were converged without them. CCSD(T) is on restricted Hartree–Fock orbitals in x2c-TZVPPall, with a frozen core, and without the empty natural orbitals that MP2 and HSE06 hardly fill. MP2 adds those orbitals and the step to x2c-QZVPPall with diffuse functions, without extrapolating. Whatever the cluster leaves out, such as most of a molecule's binding by dispersion, stays the hybrid's. As a test of the cut, the change from r²SCAN+rVV10 to HSE06-D3(BJ) in the barrier differs by 0.04 eV between cluster and slab, or 3% of that value. In six steps of deposition, ωB97M-V's values on a cluster lay a mean 0.07 eV (6%) from its values on the whole slab in our DFT code, mostly binding more, and 0.19 eV (25%) for one adsorption.", "zero_point_terms": "They are harmonic, from the vibrations of 13 atoms at and around the reacting bonds, with all the others held. DFT's are from central differences of 0.03 Å, which soften the turning of an X–H, so that a free H₂'s or HF's reads up to about 200i cm⁻¹. "}, "known_errors": ["Where 17 saddles from the same search were set against experiments, mostly for small molecules on silicon and metals, r²SCAN+rVV10's energy from the gas was off by 0.38 eV on average (70% of their mean size), and too low in 16. Against seven measured activation energies of eliminations from silanes, halodisilanes and germanes in the gas, r²SCAN+rVV10 with zero-point terms was off by 0.18 eV on average (8%), and missed our mark on the changes between like reactions (0.28 eV off, or about 100% of their mean size). On those molecules ωB97M-V (7%) and CCSD(T) (5%) met our marks. The highest step of one atom's removal didn't predict the measured activation energies of eight whole etches of Si and SiO₂, and missed our mark. Three of those, all by halogens or their atoms, had a stage for which no path to a stable product was found, and the other five were off by 0.8 eV on average (about 80%). These checks, and any counts of repeated searches, are from calculations in our DFT code, another code. The quickest 26 of 28 steps that were searched afresh in both codes had the same sort of outcome, though in one a search found only a part of the path. Their r²SCAN+rVV10 barriers and other energies differed by a mean 0.018 eV (under 2%), and by at most 0.05 eV but for two reaction energies (0.13 and 0.28 eV), whose searches probably found different products. The other 2 weren't compared.", "In a random 44 steps with a whole barrier, a harder search from another seed moved that by a mean 0.04 eV (3%), and lowered no highest saddle by over 0.05 eV, but in two it found only a barrier 0.3 or 0.5 eV (5 or 48%) higher. Of eight with a partial or stray path, it lowered one by 1.05 eV (75% of those barriers' mean). Of 11 with no barrier, it gave a saddle in one. ", "Energies are electronic ones, extrapolated to no smearing, with no zero-point, thermal or entropy terms and no spin–orbit coupling. They hold for this slab and coverage, and the slab's size wasn't varied for this case.", "A lower adsorbed form may still lie nearby. "], "reacting_bonds": {"mechanism_searched": "The reacting Si atom gains F, and the N atom from which it parts gains H. The proton goes by way of a neighbouring group of the surface, which takes it and gives up one of its own.", "site_and_mechanism": "by a relay", "bonds_to_form": ["Si85–F151", "O139–H152", "N94–H142"], "bonds_to_break": ["F151–H152", "O139–H142", "Si85–N94"]}, "outcome": "Two saddles were found on the path.", "values": [{"quantity": "barrier", "definition": "The energy of saddle 2 less that of the adsorbed complex. It's the path's largest rise from a minimum to a later saddle. The path itself starts 0.04 eV above the latter, and no barrier between those two was calculated. Each method takes its own largest such value, among the sound states that it calculated, so in ωB97M-V on a cluster it's from the adsorbed complex to saddle 1.", "eV": {"r²SCAN+rVV10": 1.39, "CCSD(T) on a cluster": 1.63, "HSE06-D3(BJ)": 1.53, "rev-vdW-DF2": 1.33, "RPBE": 1.49, "ωB97M-V on a cluster": 1.57}, "agreement": "The slab's 3 methods with dispersion span 0.20 eV, or 14% of r²SCAN+rVV10's value.", "zero_point_term_to_add_eV": {"r²SCAN+rVV10": 0.01}}, {"quantity": "saddle's energy from the gas", "definition": "The energy of saddle 2 less that of the reactants apart. It's negative where the saddle lies below the gas's level. Each method takes its own largest such value, among the sound states that it calculated, so in ωB97M-V on a cluster it's from the reactants apart to saddle 1.", "eV": {"r²SCAN+rVV10": 0.8, "CCSD(T) on a cluster": 1.17, "HSE06-D3(BJ)": 1.01, "rev-vdW-DF2": 0.79, "RPBE": 1.22, "ωB97M-V on a cluster": 1.07}, "agreement": "The slab's 3 methods with dispersion agree on the sign, and span 0.22 eV, or 27% of r²SCAN+rVV10's value. RPBE, without dispersion, has the same sign as r²SCAN+rVV10.", "zero_point_term_to_add_eV": {"r²SCAN+rVV10": 0.09}}, {"quantity": "reverse barrier", "definition": "The energy of saddle 1 less that of intermediate 1. It's the largest such rise on the way back from the path's end.", "eV": {"r²SCAN+rVV10": 0.91, "CCSD(T) on a cluster": 0.95, "HSE06-D3(BJ)": 0.91, "rev-vdW-DF2": 0.86, "RPBE": 0.79, "ωB97M-V on a cluster": 1.0}, "agreement": "The slab's 3 methods with dispersion span 0.05 eV, or 5% of r²SCAN+rVV10's value.", "zero_point_term_to_add_eV": {"r²SCAN+rVV10": -0.14}}, {"quantity": "largest rise", "definition": "Each method's own largest rise from one state to a later one, between the reactants and the products, among the states that it calculated. In r²SCAN+rVV10 it's from the adsorbed complex to saddle 2.", "eV": {"r²SCAN+rVV10": 1.39, "CCSD(T) on a cluster": 1.63, "HSE06-D3(BJ)": 1.53, "rev-vdW-DF2": 1.33, "RPBE": 1.49, "ωB97M-V on a cluster": 1.57}, "agreement": "The slab's 3 methods with dispersion span 0.20 eV, or 14% of r²SCAN+rVV10's value.", "zero_point_term_to_add_eV": {"r²SCAN+rVV10": 0.01}}, {"quantity": "adsorption energy", "definition": "The energy of the adsorbed complex less that of the reactants apart. It's negative where the gas binds, before it reacts. Only places near the reacting sites were searched.", "eV": {"r²SCAN+rVV10": -0.59, "CCSD(T) on a cluster": -0.46, "HSE06-D3(BJ)": -0.52, "rev-vdW-DF2": -0.54, "RPBE": -0.27, "ωB97M-V on a cluster": -0.5}, "agreement": "The slab's 3 methods with dispersion agree on the sign, and span 0.07 eV, or 12% of r²SCAN+rVV10's value. RPBE, without dispersion, has the same sign as r²SCAN+rVV10.", "zero_point_term_to_add_eV": {"r²SCAN+rVV10": 0.08}}, {"quantity": "reaction energy", "definition": "The energy of the path's end less that of the reactants apart. It's negative where the step releases energy. The product is the minimum in which this path ends, and may not be the lowest.", "eV": {"r²SCAN+rVV10": 0.05, "CCSD(T) on a cluster": 0.22, "HSE06-D3(BJ)": 0.23, "rev-vdW-DF2": 0.26, "RPBE": 0.85, "ωB97M-V on a cluster": 0.15}, "agreement": "The slab's 3 methods with dispersion agree on the sign, and span 0.21 eV. RPBE, without dispersion, has the same sign as r²SCAN+rVV10.", "zero_point_term_to_add_eV": {"r²SCAN+rVV10": 0.11}}, {"quantity": "reaction energy to the lowest product found", "definition": "The same equation's energy, to the lowest product of a separate search over sites and conformers, which a learned potential proposed and DFT relaxed. No path to that product was calculated. This case's series take this value. Its route or site: by a relay. In it N79 is bonded to H127, Si43 and Si67; Si85 is bonded to F151, O133, N94 and N99; N103 is bonded to H152, Si93 and Si67; H127 is bonded to N79; F151 is bonded to Si85; H152 is bonded to N103.", "eV": {"r²SCAN+rVV10": -0.35, "HSE06-D3(BJ)": -0.16, "rev-vdW-DF2": -0.2, "RPBE": 0.01}, "agreement": "The slab's 3 methods with dispersion agree on the sign, and span 0.19 eV, or 54% of r²SCAN+rVV10's value."}], "rate_constants": {"about": "log₁₀ of rates in s⁻¹ over one saddle at one site, by harmonic transition-state theory. Each takes its method's energies, and r²SCAN+rVV10's quantum vibrations of the atoms that the zero-point terms cover, with those under 50 cm⁻¹ raised to that. The spread is that of the methods with dispersion. It isn't the whole error, since tunnelling, other paths, anharmonic motion and the other atoms' entropy are left out. None is given where a barrier is too low for the theory, or from a molecule that the method binds by under 3kT. They haven't been checked against measurements, and aren't rates of growth or etching.", "tables": [{"of": "From the gas over saddle 2. It's for a free site and an ideal gas at 1 Torr, and holds while adsorbed molecules mostly desorb again. None is given where they would mostly fill the site. In ωB97M-V on a cluster another of the path's rises is larger, so there the step can be slower than this.", "rates": [{"celsius": 25, "log10_per_second": {"r²SCAN+rVV10": -12.3, "CCSD(T) on a cluster": -18.6, "HSE06-D3(BJ)": -15.8, "rev-vdW-DF2": -12.1, "RPBE": -19.4, "ωB97M-V on a cluster": -16.1}, "spread_in_decades": 6.5}, {"celsius": 250, "log10_per_second": {"r²SCAN+rVV10": -6.0, "CCSD(T) on a cluster": -9.6, "HSE06-D3(BJ)": -8.0, "rev-vdW-DF2": -5.9, "RPBE": -10.1, "ωB97M-V on a cluster": -8.2}, "spread_in_decades": 3.7}, {"celsius": 600, "log10_per_second": {"r²SCAN+rVV10": -2.6, "CCSD(T) on a cluster": -4.8, "HSE06-D3(BJ)": -3.8, "rev-vdW-DF2": -2.6, "RPBE": -5.1, "ωB97M-V on a cluster": -3.9}, "spread_in_decades": 2.2}]}, {"of": "From the adsorbed complex over saddle 2. The molecule can desorb instead, so this doesn't rank gases by how readily they react. In ωB97M-V on a cluster another of the path's rises is larger, so there the step can be slower than this.", "rates": [{"celsius": 25, "log10_per_second": {"r²SCAN+rVV10": -11.6, "CCSD(T) on a cluster": -15.6, "HSE06-D3(BJ)": -13.9, "rev-vdW-DF2": -10.5, "RPBE": -13.2, "ωB97M-V on a cluster": -13.8}, "spread_in_decades": 5.1}, {"celsius": 250, "log10_per_second": {"r²SCAN+rVV10": -1.3, "CCSD(T) on a cluster": -3.6, "HSE06-D3(BJ)": -2.6, "rev-vdW-DF2": -0.7, "RPBE": -2.2, "ωB97M-V on a cluster": -2.5}, "spread_in_decades": 2.9}, {"celsius": 600, "log10_per_second": {"r²SCAN+rVV10": 4.2, "CCSD(T) on a cluster": 2.8, "HSE06-D3(BJ)": 3.4, "rev-vdW-DF2": 4.6, "RPBE": null, "ωB97M-V on a cluster": 3.4}, "spread_in_decades": 1.8}]}, {"of": "Backwards from intermediate 1 over saddle 1.", "rates": [{"celsius": 25, "log10_per_second": {"r²SCAN+rVV10": -0.2, "CCSD(T) on a cluster": -0.8, "HSE06-D3(BJ)": 0.0, "rev-vdW-DF2": 0.7, "RPBE": 1.9, "ωB97M-V on a cluster": -1.6}, "spread_in_decades": 2.3}, {"celsius": 250, "log10_per_second": {"r²SCAN+rVV10": 5.7, "CCSD(T) on a cluster": 5.3, "HSE06-D3(BJ)": 5.8, "rev-vdW-DF2": 6.2, "RPBE": 6.9, "ωB97M-V on a cluster": 4.8}, "spread_in_decades": 1.4}, {"celsius": 600, "log10_per_second": {"r²SCAN+rVV10": 8.8, "CCSD(T) on a cluster": 8.6, "HSE06-D3(BJ)": 8.9, "rev-vdW-DF2": 9.1, "RPBE": 9.5, "ωB97M-V on a cluster": 8.3}, "spread_in_decades": 0.8}]}]}, "notes": ["Where two minima follow each other on the path, the saddle between them wasn't located. They can differ in conformation or in bonding."], "states": {"about": "All of these are r²SCAN+rVV10's, unless a key names another method. An atom's number is its place in the cell, and a bonded neighbour is any atom within about 1.3 times the sum of the covalent radii, which at a saddle can be a mere contact. Energies count from the surface before the step, with any arriving gas far away. An imaginary wavenumber is from DFT's curvature along a direction that the optimiser's model gave, so its size is roughly a lower limit. Stiff vibrations are the harmonic ones above 1300 cm⁻¹, of the atoms around the reacting bonds alone. A slab's gap and edges are those of the whole thin slab at its k-points, surface states and underside included, so they aren't the material's own. Where a molecule has no bound empty level, its LUMO is a state of its box. The dipole is the whole cell's, and is positive where its positive end is on top. Bader's charges are from VASP's smooth valence density, in basins that critic2 found, and in tests lay up to 0.23 e from those of our DFT code (about 6% of Si's, and 10% of H's). ", "in_order": [{"state": "the surface before the step", "is": "a minimum", "lengths_Å": {"N94–H142": 3.55, "O139–H142": 0.97, "Si85–N94": 1.72}, "stiff_vibrations_per_cm": [3405, 3602, 3608], "bonded_neighbours_Å": {"Si85": "O133 1.63, N99 1.72, N94 1.72, N79 1.74", "N94": "Si88 1.72, Si91 1.72, Si85 1.72", "O139": "H142 0.97, Si88 1.63", "H142": "O139 0.97"}, "bader_charges_e": {"Si85": 3.13, "N94": -2.31, "O139": -1.49, "H142": 0.67}, "gap_eV": {"r²SCAN+rVV10": 4.62, "HSE06-D3(BJ)": 5.02}, "band_edges_from_the_vacuum_eV": {"r²SCAN+rVV10": {"highest_filled": -6.62, "lowest_empty": -2.0}, "HSE06-D3(BJ)": {"highest_filled": -7.26, "lowest_empty": -2.24}}, "dipole_e_Å": -1.22}, {"state": "the arriving gas", "is": "a molecule of HF", "lengths_Å": {"F151–H152": 0.92}, "stiff_vibrations_per_cm": [4055], "bonded_neighbours_Å": {"F151": "H152 0.92", "H152": "F151 0.92"}, "bader_charges_e": {"F151": -0.77, "H152": 0.77}, "homo_lumo_gap_eV": {"r²SCAN+rVV10": 9.72, "HSE06-D3(BJ)": 10.73}}, {"state": "the adsorbed complex", "is": "a minimum off the path, the lowest that was found with the gas whole, which may lie at another site", "energy_eV": -0.59, "lengths_Å": {"F151–H152": 0.97, "H152–O139": 1.58, "F151–H149": 1.7}, "stiff_vibrations_per_cm": [3062, 3173, 3411, 3649], "bonded_neighbours_Å": {"O139": "H142 1.00, Si88 1.66", "H149": "O146 0.98", "F151": "H152 0.97", "H152": "F151 0.97"}, "bader_charges_e": {"O139": -1.48, "H149": 0.71, "F151": -0.82, "H152": 0.78, "sum over the atoms from the gas": -0.04}, "gap_eV": {"r²SCAN+rVV10": 4.63, "HSE06-D3(BJ)": 5.02}, "dipole_e_Å": -1.3}, {"state": "the path's start", "is": "a minimum", "energy_eV": -0.55, "lengths_Å": {"Si85–F151": 5.67, "O139–H152": 1.53, "N94–H142": 2.6, "F151–H152": 0.98, "O139–H142": 0.97, "Si85–N94": 1.73}}, {"state": "saddle 1", "is": "a saddle", "energy_eV": 0.77, "lengths_Å": {"Si85–F151": 5.45, "O139–H152": 1.42, "N94–H142": 1.32, "F151–H152": 1.02, "O139–H142": 1.34, "Si85–N94": 1.77}, "angles_deg": {"H152–F151–Si85": 41, "N94–Si85–F151": 49, "F151–H152–O139": 171, "H142–O139–H152": 134, "O139–H142–N94": 128, "Si85–N94–H142": 123}, "imaginary_wavenumber_per_cm": 1516, "stiff_vibrations_per_cm": [1823, 2309, 3430, 3610], "bonded_neighbours_Å": {"Si85": "O133 1.62, N99 1.71, N79 1.73, N94 1.77", "N94": "H142 1.32, Si91 1.76, Si85 1.77, Si88 1.82", "O139": "Si88 1.62", "H142": "N94 1.32, Si88 1.79", "F151": "H152 1.02", "H152": "F151 1.02"}, "bader_charges_e": {"Si85": 3.12, "N94": -2.18, "O139": -1.45, "H142": 0.52, "F151": -0.81, "H152": 0.74, "sum over the atoms from the gas": -0.07}, "gap_eV": {"r²SCAN+rVV10": 4.63, "HSE06-D3(BJ)": 5.01}, "dipole_e_Å": -1.24, "other_bonds_since_the_reactants": "Si88–H142 formed"}, {"state": "intermediate 1", "is": "a minimum", "energy_eV": -0.14, "lengths_Å": {"Si85–F151": 5.68, "O139–H152": 1.05, "N94–H142": 1.03, "F151–H152": 1.4, "O139–H142": 2.38, "Si85–N94": 1.83}, "stiff_vibrations_per_cm": [2308, 3301, 3458, 3609], "bonded_neighbours_Å": {"Si85": "O133 1.62, N99 1.70, N79 1.71, N94 1.83", "N94": "H142 1.03, Si91 1.82, Si85 1.83, Si88 1.87", "O139": "H152 1.05, Si88 1.60", "H142": "N94 1.03", "F151": "none", "H152": "O139 1.05"}, "bader_charges_e": {"Si85": 3.12, "N94": -2.06, "O139": -1.52, "H142": 0.5, "F151": -0.8, "H152": 0.71, "sum over the atoms from the gas": -0.1}, "gap_eV": {"r²SCAN+rVV10": 4.61, "HSE06-D3(BJ)": 5.0}, "dipole_e_Å": -1.33}, {"state": "intermediate 2", "is": "a minimum", "energy_eV": 0.12, "lengths_Å": {"Si85–F151": 3.59, "O139–H152": 0.97, "N94–H142": 1.03, "F151–H152": 4.66, "O139–H142": 2.37, "Si85–N94": 1.86}}, {"state": "saddle 2", "is": "a saddle", "energy_eV": 0.8, "lengths_Å": {"Si85–F151": 2.44, "O139–H152": 0.97, "N94–H142": 1.03, "F151–H152": 4.64, "O139–H142": 2.36, "Si85–N94": 1.89}, "angles_deg": {"H152–F151–Si85": 88, "N94–Si85–F151": 87, "F151–H152–O139": 44, "H142–O139–H152": 173, "O139–H142–N94": 91, "Si85–N94–H142": 102}, "stiff_vibrations_per_cm": [3325, 3520, 3567, 3595], "bonded_neighbours_Å": {"Si85": "O133 1.64, N99 1.70, N79 1.74, N94 1.89", "N94": "H142 1.03, Si88 1.85, Si91 1.86, Si85 1.89", "O139": "H152 0.97, Si88 1.63", "H142": "N94 1.03", "F151": "none", "H152": "O139 0.97"}, "bader_charges_e": {"Si85": 3.1, "N94": -2.03, "O139": -1.49, "H142": 0.49, "F151": -0.81, "H152": 0.67, "sum over the atoms from the gas": -0.14}, "gap_eV": {"r²SCAN+rVV10": 4.63, "HSE06-D3(BJ)": 5.02}, "dipole_e_Å": -1.13}, {"state": "the path's end", "is": "a minimum", "energy_eV": 0.05, "lengths_Å": {"Si85–F151": 1.62, "O139–H152": 0.97, "N94–H142": 1.01, "F151–H152": 4.79, "O139–H142": 2.75, "Si85–N94": 2.88}, "stiff_vibrations_per_cm": [3509, 3518, 3658, 3740], "bonded_neighbours_Å": {"Si85": "F151 1.62, O133 1.65, N99 1.69, N79 1.73", "N94": "H142 1.01, Si91 1.70, Si88 1.71", "O139": "H152 0.97, Si88 1.64", "H142": "N94 1.01", "F151": "Si85 1.62", "H152": "O139 0.97"}, "bader_charges_e": {"Si85": 3.17, "N94": -2.0, "O139": -1.49, "H142": 0.48, "F151": -0.86, "H152": 0.66, "sum over the atoms from the gas": -0.2}, "gap_eV": {"r²SCAN+rVV10": 4.65, "HSE06-D3(BJ)": 5.03}, "dipole_e_Å": -1.09}]}, "structures": {"about": "Positions in Å of the reacting groups and the atoms that hold them, with the vacuum along +z. The minima and saddles are r²SCAN+rVV10's. The slab is periodic in its plane, so two bonded atoms may be printed a cell apart.", "the path's start": "N79 1.94 1.38 11.55; Si85 1.53 2.21 13.02; Si88 3.87 3.99 12.97; Si91 1.14 5.16 13.01; N94 2.18 3.80 13.16; N99 -0.17 2.42 12.97; O133 2.04 1.40 14.34; O139 4.35 4.82 14.37; H142 3.70 4.69 15.07; F151 6.45 3.83 15.31; H152 5.68 4.29 14.92", "saddle 1": "N79 1.95 1.39 11.57; Si85 1.53 2.19 13.05; Si88 3.97 4.01 12.95; Si91 1.12 5.19 13.01; N94 2.19 3.81 13.27; N99 -0.17 2.43 12.96; O133 2.02 1.39 14.37; O139 4.09 4.68 14.42; H142 2.86 4.18 14.34; F151 6.21 3.84 15.29; H152 5.31 4.24 15.01", "saddle 2": "N79 1.93 1.37 11.63; Si85 1.37 2.03 13.14; Si88 4.00 3.99 13.00; Si91 1.10 5.14 13.01; N94 2.21 3.70 13.39; N99 -0.18 2.63 12.81; O133 0.95 1.33 14.56; O139 4.33 4.87 14.34; H142 2.24 3.77 14.42; F151 3.27 1.02 14.30; H152 5.24 5.22 14.31", "the path's end": "N79 1.82 1.21 11.58; Si85 1.08 1.42 13.13; Si88 3.97 4.06 13.05; Si91 1.15 5.24 13.05; N94 2.29 4.02 13.37; N99 -0.12 2.58 12.88; O133 0.18 0.32 13.97; O139 4.58 4.83 14.36; H142 2.11 3.61 14.28; F151 2.24 1.57 14.25; H152 5.51 5.07 14.26"}, "notes_on_the_results": {"doubts": ["The crystal's own narrow channels run straight through the slab, to its held back. Its lowest empty level lies at its back."]}, "run_times": ["search for the lowest product with the learned potential PET-MAD and D3(BJ), 2 runs (152 atoms): 1,002 to 1,097 s each on 16 vCPUs (AMD EPYC).", "search for the step's paths with the learned potential PET-MAD and D3(BJ) (152 atoms): 12,561 s on 16 vCPUs (AMD EPYC).", "starts for a second search with the learned potential PET-MAD and D3(BJ) (152 atoms): 845 s on 8 vCPUs (AMD EPYC).", "searches for saddles and their ends with a learned potential, and not DFT (152 atoms): 313 s on one shared H100.", "single points on a second search's paths with the learned potential PET-MAD and D3(BJ) (152 atoms): 348 s on 4 vCPUs (AMD EPYC).", "first guesses at the step's saddles with the learned potential PET-MAD and D3(BJ) (152 atoms): 419 s on 16 vCPUs (AMD EPYC).", "relaxations with a learned potential, and not DFT (152 atoms): 78 s on one shared H100.", "checks of the proposed structures with the learned potential PET-MAD and D3(BJ) (152 atoms): 43 s on 8 vCPUs (AMD EPYC).", "search for adsorbed complexes with the learned potential PET-MAD and D3(BJ) (152 atoms): 963 s on 16 vCPUs (AMD EPYC).", "single points of a molecule or a capped cluster in HSE06-D3(BJ), ωB97M-V, r²SCAN+rVV10, in a triple-zeta basis, in PySCF, 2 runs (2 to 23 atoms): 10 to 229 s each on 8 vCPUs (AMD EPYC).", "CCSD(T) of a molecule or a capped cluster in a triple-zeta basis, with MP2 in a quadruple-zeta one, in PySCF, 6 runs (23 to 25 atoms): 1,654 to 2,813 s each on 16 vCPUs (AMD EPYC, Intel Xeon).", "CCSD(T) of a molecule or a capped cluster in a triple-zeta basis, with MP2 in a quadruple-zeta one, in PySCF (2 atoms): 10 s on 8 vCPUs (AMD EPYC).", "single points of a molecule or a capped cluster in HSE06-D3(BJ), ωB97M-V, r²SCAN+rVV10, in a triple-zeta basis, in PySCF, 5 runs (25 atoms): 171 to 226 s each on 16 vCPUs (AMD EPYC, Intel Xeon)."]}